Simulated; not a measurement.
{"formula": "Mg3Rh3In", "space_group": "R-3m", "property": "optical response and colour of a metal", "method": {"name": "r²SCAN", "program": "dft", "known_error": "In our tests on 21 metals, its reflectance near 633 nm missed the measured one by 4 percentage points in the median, but by 19 to 28 in copper, TiN and AuAl₂, and in an earlier test by 38 in VN."}, "notes": ["The spectrum is that of independent particles, without local fields or spin–orbit coupling. The free electrons' damping isn't calculated, but taken as 0.1 eV. The transitions between bands are smeared by 0.1 eV, and their lifetimes, which would smooth peaks and dips, are left out.", "A reflectance is a flat surface's at normal incidence, and the colour is that of its mirror reflection in daylight. They and ε are means over polarisations. The film is free-standing and has that mean ε, and the sunlight is AM1.5G. The sphere is far smaller than the wavelength, and a value for a range is a mean over photon energy.", "The lowest plasmon is taken as the first energy at which ε₁ rises through zero with an ε₂ under 2, or under 5 if that zero is sharp. The strongest peak of energy loss can lie far higher. Over 8 eV ε₁ often grazes zero, so the plasmon can be many eV wide, and another zero could have counted. Its energy hasn't been tested against measurement."], "structure": {"cell": {"a": 8.804, "c": 5.364}, "sites": [["Mg", "9d", 0.5, 0, 0.5], ["Rh", "9e", 0.5, 0, 0], ["In", "3b", 0, 0, 0.5]], "relaxed_in": "r²SCAN", "starting_structure": "a calculated one from the Alexandria database"}, "values": {"unscreened_plasma_energy_of_free_electrons_eV": 4.19, "least_unscreened_plasma_energy_over_polarisations_eV": 3.95, "polarisation_of_plasmon_and_onset": "none, as they are those of the mean ε", "lowest_plasmon_eV": 12.39, "interband_onset_eV": null, "reflectance_percent": {"450 nm": 56, "550 nm": 59, "633 nm": 59, "650 nm": 59}, "permittivity_at_633_nm": {"ε1": -4.4, "ε2": 22}, "interband_ε2": {"0.5 eV": 20, "0.75 eV": 19, "1 eV": 21, "1.25 eV": 24, "1.5 eV": 26, "2 eV": 21, "3 eV": 7.9, "5 eV": 6.2}, "plasmonic_quality_−ε1/ε2_at_633_nm": 0.2, "colour_CIELAB": {"L*": 81, "a*": -2, "b*": 3, "C*": 4}, "sunlight_absorbed_by_an_opaque_piece_percent": 43, "daylight_through_a_10_nm_film_percent": 23, "width_of_hyperbolic_range_eV": 0.0, "absorption_of_a_small_sphere_in_water_um2_per_um3": {"400 to 700 nm": 20, "700 to 1350 nm": 5.1}, "mean_interband_ε2_from_800_to_2500_nm": 22}, "ground_state": {"method": "r²SCAN", "program": "dft", "energy_above_hull_meV_per_atom": 8, "magnetic_order": "none"}, "notes_on_the_results": {"notes": ["The free electrons' plasma energy is 4.19 eV (4.3 across c and 3.9 along c). The mean ε₁ first rises through zero at 0.86 eV, but with an ε₂ of 22 that is too damped to count as a plasmon. The lowest zero that is sharp, or has little loss, is the plasmon at 12.39 eV.", "Up to 8 eV, the mean ε₂ of the transitions between bands has local peaks of 26 at 1.6 eV and 7.2 at 4.7 eV. It is already over 1 at 0.3 eV, the lowest energy that is looked at, so no onset is given. A clear window, in which it stays under 1 just above the plasmon, is looked for only where the plasmon lies under 5 eV.", "At 633 nm, by axis, ε is −6.6 + 24i across c and 0.19 + 19i along c. Depending on the polarisation, it reflects 62% across c and 53% along c, a contrast of 10 points by the unrounded values.", "The absorption of a small sphere of it in water has no strong, clear peak between 0.5 and 5 eV, but rises to 78 μm² per μm³ by 5 eV. The sphere's plasmon needs ε₁ near −3.5 and a small ε₂.", "From 6.65 eV to 7.25 eV, ε₁ is negative for one polarisation and positive for another, and that is the widest of several such stretches. But to count as hyperbolic it has to be larger in size than ε₂ in both, and no such range is 0.05 eV wide. Within that stretch it comes nearest at 7.03 eV, where ε is −0.52 + 2.8i across c and 0.47 + 2.6i along c."]}, "run_times": {"this_property": ["r²SCAN single point with independent-particle optics (7 atoms, 8×8×8 k-mesh, 51 empty bands): 8.7 min on 4 vCPUs (AMD EPYC)."]}}